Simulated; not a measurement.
{"series": "Ions by the loss of NH2 from Y(NH2)X2, in the gas", "what_changes": "the ligand X", "about": "These values are gathered from the members' own records, and the series may have further members that aren't given here. A pair of members is compared in the methods that have both. The methods disagree on it if two put it in opposite orders, each by more than any stated margin, and it's otherwise too close to tell if one is within that margin. Signs are counted likewise. A percentage is null where the mean size is within the margin. Agreement between methods doesn't show that they're right.", "quantities": [{"quantity": "the threshold at 0 K of dissociative attachment, with the electron on what is lost, in eV", "methods_and_checks": ["A threshold is the least energy that an electron has to bring for the parts at rest, with no barrier or resonance calculated, and a negative one means that the step gives out energy. Single points in PySCF, in a triple-zeta basis with diffuse functions (quadruple zeta for CCSD(T)), on ωB97X-D3(BJ) structures, with a shared spin–orbit shift and, unless the value is vertical, zero-point energy. A member may never have been made. Each ion has the lowest form that any start reached. Other isomers weren't searched for, and may lie lower. Thresholds of attachment aren't checked against measurements."], "members": [{"member": "e⁻ + YH2(NH2) → YH2 + NH2⁻ (X = H)", "ωB97M-V": 3.74, "PBE0-D3(BJ)": 3.69, "r²SCAN-D4": 3.65, "B2GP-PLYP-D3(BJ)": 3.71, "CCSD(T)": 3.7}, {"member": "e⁻ + YEt2(NH2) → YEt2 + NH2⁻ (X = Et)", "note": "YEt2(NH2) has 2 further Y–C contacts at a bonding distance (2.71 Å) and 2 further Y–H contacts at a bonding distance (2.39 Å). YEt2 has 2 further Y–C contacts at a bonding distance (2.75 Å) and 2 further Y–H contacts at a bonding distance (2.38 Å).", "ωB97M-V": 3.69, "PBE0-D3(BJ)": 3.58, "r²SCAN-D4": 3.54, "B2GP-PLYP-D3(BJ)": 3.64, "CCSD(T)": 3.6}, {"member": "e⁻ + YBr2(NH2) → YBr2 + NH2⁻ (X = Br)", "ωB97M-V": 3.73, "PBE0-D3(BJ)": 3.7, "r²SCAN-D4": 3.69, "B2GP-PLYP-D3(BJ)": 3.6, "CCSD(T)": 3.65}, {"member": "e⁻ + Y(NH2)(NMe2)2 → Y(NMe2)2 + NH2⁻ (X = NMe2, dimethylamido)", "ωB97M-V": 3.55, "PBE0-D3(BJ)": 3.45, "r²SCAN-D4": 3.4, "B2GP-PLYP-D3(BJ)": 3.47, "CCSD(T)": 3.42}, {"member": "e⁻ + Y(NH2)(NEtMe)2 → Y(NEtMe)2 + NH2⁻ (X = NEtMe, ethylmethylamido)", "ωB97M-V": 3.59, "PBE0-D3(BJ)": 3.47, "r²SCAN-D4": 3.44, "B2GP-PLYP-D3(BJ)": 3.51}, {"member": "e⁻ + Y(NH2)(OEt)2 → Y(OEt)2 + NH2⁻ (X = OEt, ethoxo)", "ωB97M-V": 3.43, "PBE0-D3(BJ)": 3.31, "r²SCAN-D4": 3.28, "B2GP-PLYP-D3(BJ)": 3.32, "CCSD(T)": 3.31}, {"member": "e⁻ + Y(NH2)(OiPr)2 → Y(OiPr)2 + NH2⁻ (X = OiPr, isopropoxo)", "ωB97M-V": 3.43, "PBE0-D3(BJ)": 3.31, "r²SCAN-D4": 3.28, "B2GP-PLYP-D3(BJ)": 3.32}], "agreement": {"margin": 0.05, "all methods": {"on_each_member's_sign": {"agree": 7, "disagree": 0}, "on_each_pair's_order": {"agree": 16, "disagree": 0, "too_close_to_tell": 5}}, "PBE0-D3(BJ) against ωB97M-V": {"on_each_member's_sign": {"agree": 7, "disagree": 0}, "on_each_pair's_order": {"agree": 16, "disagree": 0, "too_close_to_tell": 5}, "mean_difference": -0.0929, "mean_absolute_difference_as_percent_of_the_mean_size": 2.6, "mean_absolute_difference_in_changes_between_members_as_percent_of_their_mean_size": 25.7}, "r²SCAN-D4 against ωB97M-V": {"on_each_member's_sign": {"agree": 7, "disagree": 0}, "on_each_pair's_order": {"agree": 16, "disagree": 0, "too_close_to_tell": 5}, "mean_difference": -0.126, "mean_absolute_difference_as_percent_of_the_mean_size": 3.5, "mean_absolute_difference_in_changes_between_members_as_percent_of_their_mean_size": 26.9}, "B2GP-PLYP-D3(BJ) against ωB97M-V": {"on_each_member's_sign": {"agree": 7, "disagree": 0}, "on_each_pair's_order": {"agree": 16, "disagree": 0, "too_close_to_tell": 5}, "mean_difference": -0.0843, "mean_absolute_difference_as_percent_of_the_mean_size": 2.3, "mean_absolute_difference_in_changes_between_members_as_percent_of_their_mean_size": 26.9}, "CCSD(T) against ωB97M-V": {"on_each_member's_sign": {"agree": 5, "disagree": 0}, "on_each_pair's_order": {"agree": 7, "disagree": 0, "too_close_to_tell": 3}, "mean_difference": -0.092, "mean_absolute_difference_as_percent_of_the_mean_size": 2.5, "mean_absolute_difference_in_changes_between_members_as_percent_of_their_mean_size": 27.5}}}, {"quantity": "the threshold at 0 K of dissociative ionisation, in eV", "methods_and_checks": ["A threshold is the least energy that an electron has to bring for the parts at rest, with no barrier or resonance calculated, and a negative one means that the step gives out energy. Single points in PySCF, in a triple-zeta basis with diffuse functions (quadruple zeta for CCSD(T)), on ωB97X-D3(BJ) structures, with a shared spin–orbit shift and, unless the value is vertical, zero-point energy. A member may never have been made. Each ion has the lowest form that any start reached. Other isomers weren't searched for, and may lie lower. The check that follows covers only the members that are marked as within it. On 16 measured thresholds of dissociative ionisation (of halomethanes, three hydrides and three carbonyls), ωB97M-V is off by a mean of 0.25 eV (2.1%), which passes the limit of 3% that was set beforehand, as do its trends."], "members": [{"member": "e⁻ + YH2(NH2) → YH2⁺ + NH2 + 2 e⁻ (X = H)", "ωB97M-V": 10.56, "PBE0-D3(BJ)": 10.45, "r²SCAN-D4": 10.4, "B2GP-PLYP-D3(BJ)": 10.55, "CCSD(T)": 10.61}, {"member": "e⁻ + YEt2(NH2) → YEt2⁺ + NH2 + 2 e⁻ (X = Et)", "note": "YEt2(NH2) has 2 further Y–C contacts at a bonding distance (2.71 Å) and 2 further Y–H contacts at a bonding distance (2.39 Å).", "ωB97M-V": 9.42, "PBE0-D3(BJ)": 9.24, "r²SCAN-D4": 9.16, "B2GP-PLYP-D3(BJ)": 9.4, "CCSD(T)": 9.48}, {"member": "e⁻ + YBr2(NH2) → YBr2⁺ + NH2 + 2 e⁻ (X = Br)", "ωB97M-V": 10.94, "PBE0-D3(BJ)": 10.76, "r²SCAN-D4": 10.69, "B2GP-PLYP-D3(BJ)": 10.82, "CCSD(T)": 10.99}, {"member": "e⁻ + Y(NH2)(NMe2)2 → Y(NMe2)2⁺ + NH2 + 2 e⁻ (X = NMe2, dimethylamido)", "ωB97M-V": 9.34, "PBE0-D3(BJ)": 9.16, "r²SCAN-D4": 9.06, "B2GP-PLYP-D3(BJ)": 9.28, "CCSD(T)": 9.37}, {"member": "e⁻ + Y(NH2)(NEtMe)2 → Y(NEtMe)2⁺ (rearranged) + NH2 + 2 e⁻ (X = NEtMe, ethylmethylamido)", "note": "Y(NEtMe)2⁺ has 2 new Y–C contacts at a bonding distance (2.81 Å). So this value isn't comparable with an intact ion's.", "ωB97M-V": 9.02, "PBE0-D3(BJ)": 8.85, "r²SCAN-D4": 8.79, "B2GP-PLYP-D3(BJ)": 8.96}, {"member": "e⁻ + Y(NH2)(OEt)2 → Y(OEt)2⁺ + NH2 + 2 e⁻ (X = OEt, ethoxo)", "ωB97M-V": 9.44, "PBE0-D3(BJ)": 9.25, "r²SCAN-D4": 9.16, "B2GP-PLYP-D3(BJ)": 9.36, "CCSD(T)": 9.46}, {"member": "e⁻ + Y(NH2)(OiPr)2 → Y(OiPr)2⁺ + NH2 + 2 e⁻ (X = OiPr, isopropoxo)", "ωB97M-V": 9.39, "PBE0-D3(BJ)": 9.18, "r²SCAN-D4": 9.1, "B2GP-PLYP-D3(BJ)": 9.3}], "agreement": {"margin": 0.05, "all methods": {"on_each_member's_sign": {"agree": 7, "disagree": 0}, "on_each_pair's_order": {"agree": 17, "disagree": 0, "too_close_to_tell": 4}}, "PBE0-D3(BJ) against ωB97M-V": {"on_each_member's_sign": {"agree": 7, "disagree": 0}, "on_each_pair's_order": {"agree": 17, "disagree": 0, "too_close_to_tell": 4}, "mean_difference": -0.174, "mean_absolute_difference_as_percent_of_the_mean_size": 1.8, "mean_absolute_difference_in_changes_between_members_as_percent_of_their_mean_size": 4.1}, "r²SCAN-D4 against ωB97M-V": {"on_each_member's_sign": {"agree": 7, "disagree": 0}, "on_each_pair's_order": {"agree": 17, "disagree": 0, "too_close_to_tell": 4}, "mean_difference": -0.25, "mean_absolute_difference_as_percent_of_the_mean_size": 2.6, "mean_absolute_difference_in_changes_between_members_as_percent_of_their_mean_size": 6.3}, "B2GP-PLYP-D3(BJ) against ωB97M-V": {"on_each_member's_sign": {"agree": 7, "disagree": 0}, "on_each_pair's_order": {"agree": 17, "disagree": 0, "too_close_to_tell": 4}, "mean_difference": -0.0629, "mean_absolute_difference_as_percent_of_the_mean_size": 0.6, "mean_absolute_difference_in_changes_between_members_as_percent_of_their_mean_size": 5.9}, "CCSD(T) against ωB97M-V": {"on_each_member's_sign": {"agree": 5, "disagree": 0}, "on_each_pair's_order": {"agree": 9, "disagree": 0, "too_close_to_tell": 1}, "mean_difference": 0.042, "mean_absolute_difference_as_percent_of_the_mean_size": 0.4, "mean_absolute_difference_in_changes_between_members_as_percent_of_their_mean_size": 2.3}}}, {"quantity": "the threshold at 0 K of dissociative attachment, with the electron on what remains, in eV", "methods_and_checks": ["A threshold is the least energy that an electron has to bring for the parts at rest, with no barrier or resonance calculated, and a negative one means that the step gives out energy. Single points in PySCF, in a triple-zeta basis with diffuse functions (quadruple zeta for CCSD(T)), on ωB97X-D3(BJ) structures, with a shared spin–orbit shift and, unless the value is vertical, zero-point energy. A member may never have been made. Each ion has the lowest form that any start reached. Other isomers weren't searched for, and may lie lower. Thresholds of attachment aren't checked against measurements."], "members": [{"member": "e⁻ + YH2(NH2) → YH2⁻ + NH2 (X = H)", "note": "In the reference determinant of CCSD(T), YH2⁻ is a mixture of spins (⟨S²⟩ is 0.41, against 0.00 for a pure singlet), which makes CCSD(T) less sure.", "ωB97M-V": 3.6, "PBE0-D3(BJ)": 3.47, "r²SCAN-D4": 3.3, "B2GP-PLYP-D3(BJ)": 3.53, "CCSD(T)": 3.37}, {"member": "e⁻ + YEt2(NH2) → YEt2⁻ (rearranged) + NH2 (X = Et)", "note": "YEt2(NH2) has 2 further Y–C contacts at a bonding distance (2.71 Å) and 2 further Y–H contacts at a bonding distance (2.39 Å). YEt2⁻ has 2 stretched or broken Y–H bonds (3.64 Å). So this value isn't comparable with an intact ion's.", "ωB97M-V": 3.55, "PBE0-D3(BJ)": 3.41, "r²SCAN-D4": 3.49, "B2GP-PLYP-D3(BJ)": 3.45, "CCSD(T)": 3.29}, {"member": "e⁻ + YBr2(NH2) → YBr2⁻ + NH2 (X = Br)", "ωB97M-V": 2.7, "PBE0-D3(BJ)": 2.77, "r²SCAN-D4": 2.93, "B2GP-PLYP-D3(BJ)": 2.63, "CCSD(T)": 2.62}, {"member": "e⁻ + Y(NH2)(NMe2)2 → Y(NMe2)2⁻ + NH2 (X = NMe2, dimethylamido)", "ωB97M-V": 3.46, "PBE0-D3(BJ)": 3.37, "r²SCAN-D4": 3.35, "B2GP-PLYP-D3(BJ)": 3.42, "CCSD(T)": 3.23}, {"member": "e⁻ + Y(NH2)(NEtMe)2 → Y(NEtMe)2⁻ + NH2 (X = NEtMe, ethylmethylamido)", "ωB97M-V": 3.52, "PBE0-D3(BJ)": 3.4, "r²SCAN-D4": 3.41, "B2GP-PLYP-D3(BJ)": 3.49}, {"member": "e⁻ + Y(NH2)(OEt)2 → Y(OEt)2⁻ + NH2 (X = OEt, ethoxo)", "ωB97M-V": 3.3, "PBE0-D3(BJ)": 3.16, "r²SCAN-D4": 3.19, "B2GP-PLYP-D3(BJ)": 3.21, "CCSD(T)": 3.08}, {"member": "e⁻ + Y(NH2)(OiPr)2 → Y(OiPr)2⁻ + NH2 (X = OiPr, isopropoxo)", "ωB97M-V": 3.28, "PBE0-D3(BJ)": 3.14, "r²SCAN-D4": 3.17, "B2GP-PLYP-D3(BJ)": 3.2}], "agreement": {"margin": 0.05, "all methods": {"on_each_member's_sign": {"agree": 7, "disagree": 0}, "on_each_pair's_order": {"agree": 14, "disagree": 2, "too_close_to_tell": 5}}, "PBE0-D3(BJ) against ωB97M-V": {"on_each_member's_sign": {"agree": 7, "disagree": 0}, "on_each_pair's_order": {"agree": 16, "disagree": 0, "too_close_to_tell": 5}, "mean_difference": -0.0986, "mean_absolute_difference_as_percent_of_the_mean_size": 3.5, "mean_absolute_difference_in_changes_between_members_as_percent_of_their_mean_size": 21.7}, "r²SCAN-D4 against ωB97M-V": {"on_each_member's_sign": {"agree": 7, "disagree": 0}, "on_each_pair's_order": {"agree": 16, "disagree": 1, "too_close_to_tell": 4}, "mean_difference": -0.0814, "mean_absolute_difference_as_percent_of_the_mean_size": 4.4, "mean_absolute_difference_in_changes_between_members_as_percent_of_their_mean_size": 48.8}, "B2GP-PLYP-D3(BJ) against ωB97M-V": {"on_each_member's_sign": {"agree": 7, "disagree": 0}, "on_each_pair's_order": {"agree": 16, "disagree": 0, "too_close_to_tell": 5}, "mean_difference": -0.0686, "mean_absolute_difference_as_percent_of_the_mean_size": 2.1, "mean_absolute_difference_in_changes_between_members_as_percent_of_their_mean_size": 9.2}, "CCSD(T) against ωB97M-V": {"on_each_member's_sign": {"agree": 5, "disagree": 0}, "on_each_pair's_order": {"agree": 9, "disagree": 0, "too_close_to_tell": 1}, "mean_difference": -0.204, "mean_absolute_difference_as_percent_of_the_mean_size": 6.1, "mean_absolute_difference_in_changes_between_members_as_percent_of_their_mean_size": 18.0}}}]}